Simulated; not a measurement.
{"formula": "CsTl2AgCl4", "space_group": "Cmcm", "property": "spin–orbit splittings at the band edges", "method": {"name": "r²SCAN with spin–orbit coupling", "program": "dft", "known_error": "In our tests on 11 semiconductors with no atom heavier than tellurium, r²SCAN's split-off energies were typically 5% under the measured ones (in Carrier and Wei, arXiv:cond-mat/0403409), while its gaps are usually too narrow, and its spin splittings have had only one test against measurement (Sakano et al., arXiv:1205.3005)."}, "notes": ["The bands, and so the gap, were made self-consistent with spin–orbit coupling, with no atom moved.", "The crystal has an inversion, which with time reversal keeps every level twofold, so no band's spins are split.", "Coordinates of k are in the reciprocal axes of the conventional cell.", "The remaining notes are on the crystal's structure and ground state.", "r²SCAN+rVV10 puts Cu's and Ag's filled d levels too high, so such a compound's gap is typically 1 to 2 eV too narrow, and can close."], "values": {"r²SCAN_gap_without_the_coupling_eV": 3.1, "r²SCAN_gap_with_the_coupling_eV": 3.0, "valence_top_at": "zone-boundary point k = (0, 1, 0)", "conduction_bottom_at": "near k = (0, 0.5, 0)", "valence_spin_splitting_meV": 0, "valence_spin_splitting_coefficient_α_eV_Å": 0, "conduction_spin_splitting_meV": 0, "conduction_spin_splitting_coefficient_α_eV_Å": 0}, "structure": {"cell": {"a": 4.392, "b": 15.262, "c": 15.427}, "sites": [["Cs", "4c", 0, 0.1063, 0.25], ["Tl", "8f", 0, 0.3672, 0.0507], ["Ag", "4c", 0, 0.8403, 0.25], ["Cl", "4a", 0, 0, 0], ["Cl", "4c", 0, 0.4314, 0.25], ["Cl", "8f", 0, 0.2723, 0.6252]], "relaxed_in": "r²SCAN+rVV10", "starting_structure": "a calculated one from the Alexandria database"}, "ground_state": {"method": "r²SCAN+rVV10", "program": "dft", "energy_above_hull_meV_per_atom": 39, "magnetic_order": "none"}, "notes_on_the_results": {"notes": ["Without the coupling, neither edge is a threefold level that lies clear of the other bands, so no split-off energy is given."]}, "run_times": {"this_property": ["r²SCAN single point, 2 runs (16 atoms): 18 s (24 k-points) and 28 s (80 k-points) on 4 vCPUs (Intel Xeon).", "r²SCAN single point with band energies (16 atoms, 24 k-points, bands at 28 k-points): 5 s on 16 vCPUs (AMD EPYC).", "r²SCAN single point with band energies (16 atoms, 24 k-points, bands at 15 k-points): 23 s on 4 vCPUs (Intel Xeon).", "r²SCAN+SOC single point with band energies (16 atoms, 24 k-points, with a search for the band edges over many further k-points): 33 s on 16 vCPUs (Intel Xeon).", "Together these used 15 vCPU-minutes."]}}